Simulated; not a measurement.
{"formula": "VB3", "space_group": "C2/m", "property": "surface energy and work function", "of": {"face": "(0 1 0)", "termination": "VB3, with VB3 at 1.47 Å beneath it as cut"}, "method": {"name": "r²SCAN on a slab", "program": "dft", "known_error": "In our r²SCAN tests, work functions were 0.2 eV too low on average and up to 0.7 (37 faces of 16 crystals), and five elements' mean surface energies within 21% of measurement; compounds' are untested."}, "notes": ["The surface stress is rough: in our test on one face of a metal, it went from 0.8 to 1.9 N/m with the mesh and the thickness.", "The slab is bare and stoichiometric. A learned potential (PET-OMat) chose its cut and starting positions, from which r²SCAN relaxed it. A reconstruction may have been missed, and no other thickness was tried."], "structure": {"cell": {"a": 7.586, "b": 2.942, "c": 5.89, "beta": 110.31}, "sites": [["V", "4i", 0.1914, 0, 0.1668], ["B", "4i", 0.0554, 0, 0.7162], ["B", "4i", 0.19, 0, 0.5257], ["B", "4i", 0.462, 0, 0.1229]], "relaxed_in": "r²SCAN", "starting_structure": "a calculated one from the Open Quantum Materials Database", "slab": {"atoms": 56, "thickness_A": 10.3, "surface_cell": {"a": 5.89, "b": 7.59, "gamma": 69.7}}}, "values": {"surface_energy_J_per_m2": 3.6, "work_function_eV": 4.88, "tensile_surface_stress_averaged_over_directions_N_per_m": 0.7, "outer_atoms_move_out_from_slab_middle_A": {"B": {"least": -0.2, "greatest": 0.01}, "V": -0.1}}, "ground_state": {"method": "r²SCAN", "program": "dft", "energy_above_hull_meV_per_atom": 35, "magnetic_order": "none"}, "notes_on_the_results": {"notes": ["The cut breaks 38.2 V–B (2.22 to 2.33 Å), 14.3 B–B (1.78 to 1.81 Å) and 14.3 V–V (2.83 to 2.94 Å) bonds per nm², for the two new faces together."]}, "run_times": {"this_property": ["The learned potential PET-OMat, first guess at the structure, which DFT may not use (8 atoms): 10 s on 4 vCPUs (Intel Xeon).", "The learned potential PET-OMat, screening and relaxations of candidate slabs, 3 runs (at most 112 atoms): from 45 s (1 face) to 4.6 min (14 faces) on 16 vCPUs (AMD EPYC), summing to 6.3 min.", "r²SCAN relaxation in a fixed cell (40 atoms, 54 k-points, cell with vacuum, 6 steps): 4 s on one H100 GPU.", "r²SCAN relaxation in a fixed cell (24 atoms, 169 k-points, cell with vacuum, 6 steps): 30 s on 16 vCPUs (AMD EPYC).", "r²SCAN single point, 3 runs: from 15 s (8 atoms, 3,528 k-points) to 33 s (24 atoms, 361 k-points, cell with vacuum) on 16 vCPUs (AMD EPYC), summing to 75 s.", "r²SCAN single point (8 atoms, 4,332 k-points): 43 s on 4 vCPUs (Intel Xeon 6975P-C).", "r²SCAN relaxation in a fixed cell (56 atoms, 35 k-points, cell with vacuum, 6 steps): 31 s on 16 vCPUs (AMD EPYC).", "r²SCAN single point, 2 runs: 22 s (8 atoms, 3,600 k-points) and 37 s (56 atoms, 80 k-points, cell with vacuum) on 16 vCPUs (AMD EPYC).", "Together these used 2.6 vCPU-hours and 4 s of an H100.", "These runs were for 3 cuts of its faces together."]}}